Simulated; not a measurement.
{"formula": "CuCrHfS4", "space_group": "P2_1/m", "property": "magnetic ground state among collinear orders", "method": {"name": "r²SCAN", "program": "dft", "known_error": "On metals of V to Ni other than oxides and halides in our tests, it told rightly whether a magnet has a net moment or is an antiferromagnet in 82 of 96, made strong magnets' net moments 14% too large on average, and gave moments to 13 of 22 that have no magnetic order. Its competing phases and elements may have used any of our builds. Put on one zero, their energies agreed within 0.13 meV per atom in nine of ten, but about one magnetic run in fifty ended in another state."}, "notes": ["The moments are spins alone, and a site's is that within a sphere whose radius is about 0.4 of its atom's shortest bond.", "A label such as S3 counts that element's sites, in the structure's order.", "The values with spin–orbit coupling rest on a further run, with no atom moved and the spins started along c. All the others leave it out.", "The polarisation is averaged over about 0.1 eV.", "Moments that are too large can reverse the polarisation's sign, as they do in iron.", "In our tests r²SCAN made most magnetic metals' net moments too large, a few by over half. A weak moment can be several times too large, and even a large one may not be real.", "Without a U, r²SCAN can turn an insulating sulfide or selenide with moments into a metal, as r²SCAN did GaV₄S₈ in our tests, though most such metals had no gap in HSE06 either."], "caution": "Some of these results are doubtful; see the notes after them.", "values": {"magnetic_order": "ferromagnetic", "kind_of_order_is_decided_in_this_method": false, "net_moment_μB_per_formula_unit": 2.89, "magnetisation_T": 0.25, "site_moments_μB": {"Cu": -0.04, "Cr": 2.77, "S3": -0.08, "S4": -0.11}, "spin_polarisation_at_fermi_level_percent": 40, "with_spin_orbit": {"sizes_of_spin_moments_μB": {"Cr": 2.77}, "net_spin_moment_μB_per_formula_unit": 2.9}, "without_it_on_the_same_k_points": {"sizes_of_spin_moments_μB": {"Cr": 2.77}, "net_spin_moment_μB_per_formula_unit": 2.9}, "list_of_orders": [{"order": "parallel spins", "energy_meV_per_magnetic_atom": 0}, {"order": "spins opposed in none of the Cr–Cr pairs at 3.45 Å, none at 3.72 Å and all at 12.16 Å", "energy_meV_per_magnetic_atom": 0.5}, {"order": "spins opposed in none of the Cr–Cr pairs at 3.45 Å, all at 3.72 Å and none at 12.16 Å", "energy_meV_per_magnetic_atom": 14.0}, {"order": "spins opposed in none of the Cr–Cr pairs at 3.45 Å, all at 3.72 Å and all at 12.16 Å", "energy_meV_per_magnetic_atom": 14.3}, {"order": "spins opposed in all of the Cr–Cr pairs at 3.45 Å, none at 3.72 Å and all at 12.16 Å", "energy_meV_per_magnetic_atom": 16.8}]}, "structure": {"cell": {"a": 6.186, "b": 3.563, "c": 12.54, "beta": 100.67}, "sites": [["Cu", "2e", 0.185, 0.25, 0.3004], ["Cr", "2e", 0.2421, 0.25, 0.5132], ["Hf", "2e", 0.7449, 0.25, 0.001], ["S", "2e", 0.1285, 0.25, 0.1199], ["S", "2e", 0.3718, 0.25, 0.8796], ["S", "2e", 0.6262, 0.25, 0.6053], ["S", "2e", 0.8863, 0.25, 0.3895]], "relaxed_in": "r²SCAN", "starting_structure": "a calculated one from the Alexandria database"}, "ground_state": {"method": "r²SCAN", "program": "dft", "energy_above_hull_meV_per_atom": 90}, "notes_on_the_results": {"notes": ["By their coarse meshes of k-points, the list's energies can be several meV off.", "The crystal lies 90 meV per atom above another structure of this formula, one from the Materials Project in space group Imma.", "The magnetic order is undecided, since the lowest states are too close to rank with confidence. One of them has opposed spins and no net moment, and the values are for another.", "This is the lowest state found from 11 collinear starts. The list's distances and energies, per Cr, are from rougher runs with fewer k-points, on the structure relaxed from parallel spins. With the full k-points, and relaxed only where that promised a gain, the best other state lies 0.2 meV per Cr higher. The list leaves out further states, from +17.0 up."]}}